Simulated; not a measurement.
{"formula": "CuAg4Ga7", "space_group": "P-3m1", "property": "optical response and colour of a metal", "method": {"name": "r²SCAN", "program": "dft", "known_error": "In our tests on 21 metals, its reflectance near 633 nm missed the measured one by 4 percentage points in the median, but by 19 to 28 in copper, TiN and AuAl₂, and in an earlier test by 38 in VN."}, "notes": ["The spectrum is that of independent particles, without local fields or spin–orbit coupling. The free electrons' damping isn't calculated, but taken as 0.1 eV. The transitions between bands are smeared by 0.1 eV, and their lifetimes, which would smooth peaks and dips, are left out.", "A reflectance is a flat surface's at normal incidence, and the colour is that of its mirror reflection in daylight. They and ε are means over polarisations. The film is free-standing and has that mean ε, and the sunlight is AM1.5G. The sphere is far smaller than the wavelength, and a value for a range is a mean over photon energy.", "r²SCAN puts the filled d bands of Ag too high, so any transitions from them begin too low, in a true metal by some tenths of an eV.", "The lowest plasmon is taken as the first energy at which ε₁ rises through zero with an ε₂ under 2, or under 5 if that zero is sharp. The strongest peak of energy loss can lie far higher. Over 8 eV ε₁ often grazes zero, so the plasmon can be many eV wide, and another zero could have counted. Its energy hasn't been tested against measurement."], "values": {"unscreened_plasma_energy_of_free_electrons_eV": 7.47, "least_unscreened_plasma_energy_over_polarisations_eV": 5.86, "polarisation_of_plasmon_and_onset": "across c", "lowest_plasmon_eV": 12.15, "interband_onset_eV": null, "reflectance_percent": {"450 nm": 81, "550 nm": 81, "633 nm": 82, "650 nm": 82}, "permittivity_at_633_nm": {"ε1": -27, "ε2": 22}, "interband_ε2": {"0.5 eV": 145, "0.75 eV": 88, "1 eV": 52, "1.25 eV": 30, "1.5 eV": 24, "2 eV": 21, "3 eV": 8.0, "5 eV": 3.6}, "plasmonic_quality_−ε1/ε2_at_633_nm": 1.2, "colour_CIELAB": {"L*": 92, "a*": 0, "b*": 0, "C*": 0}, "sunlight_absorbed_by_an_opaque_piece_percent": 17, "daylight_through_a_10_nm_film_percent": 15, "width_of_hyperbolic_range_eV": 0.0, "absorption_of_a_small_sphere_in_water_um2_per_um3": {"400 to 700 nm": 6.6, "700 to 1350 nm": 1.9}, "mean_interband_ε2_from_800_to_2500_nm": 61}, "structure": {"cell": {"a": 2.981, "c": 25.776}, "sites": [["Cu", "1a", 0, 0, 0], ["Ag", "2d", "1/3", "2/3", 0.16], ["Ag", "2d", "1/3", "2/3", 0.4142], ["Ga", "1b", 0, 0, 0.5], ["Ga", "2c", 0, 0, 0.2449], ["Ga", "2d", "1/3", "2/3", 0.6707], ["Ga", "2d", "1/3", "2/3", 0.9262]], "relaxed_in": "r²SCAN", "starting_structure": "a calculated one from the Alexandria database"}, "ground_state": {"method": "r²SCAN", "program": "dft", "energy_above_hull_meV_per_atom": 83, "magnetic_order": "none"}, "notes_on_the_results": {"notes": ["The free electrons' plasma energy is 7.47 eV (8.2 across c and 5.9 along c). The plasmon is given for light polarised across c, where the crystal conducts best. With the transitions between bands, the lowest plasmon lies at 12.15 eV, where that polarisation's ε₁ rises through zero and ε₂, with the free electrons' part, is 0.92.", "For light polarised across c, the ε₂ of the transitions between bands is already over 1 at 0.3 eV, the lowest energy that is looked at, so no onset is given. A clear window, in which it stays under 1 just above the plasmon, is looked for only where the plasmon lies under 5 eV.", "At 633 nm, by axis, ε is −35 + 13i across c and −11 + 39i along c. Depending on the polarisation, it reflects 89% across c and 68% along c, a contrast of 21 points.", "The absorption of a small sphere of it in water has no strong, clear peak between 0.5 and 5 eV, but rises to 134 μm² per μm³ by 5 eV. The sphere's plasmon needs ε₁ near −3.5 and a small ε₂.", "From 1.44 eV to 1.69 eV, ε₁ is negative for one polarisation and positive for another. But to count as hyperbolic it has to be larger in size than ε₂ in both, and no such range is 0.05 eV wide. Within that stretch it comes nearest at 1.56 eV, where ε is −57 + 22i across c and 6.9 + 34i along c."]}, "run_times": {"this_property": ["r²SCAN single point with independent-particle optics (12 atoms, 441 k-points, 156 bands, k·p interpolation between the k-points): 2.5 min on 4 vCPUs (Intel Xeon)."]}}